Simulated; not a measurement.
{"formula": "Er5Au2Sb", "space_group": "I4/mcm", "property": "surface energy and work function", "of": {"face": "(1 0 1)", "termination": "half a plane of Er, with Er at 0.09 Å and Au at 0.93 Å beneath it as cut"}, "method": {"name": "r²SCAN on a slab", "program": "our DFT code", "known_error": "In our r²SCAN tests, work functions were 0.2 eV too low on average and up to 0.7 (37 faces of 16 crystals), and five elements' mean surface energies within 21% of measurement; compounds' are untested."}, "notes": ["The surface stress is rough: in our test on one face of a metal, it went from 0.8 to 1.9 N/m with the mesh and the thickness.", "The cut leaves half of one plane on each side, and a face that ends in a whole plane can have very different values.", "The cut breaks 20.0 Er–Er (3.50 to 3.72 Å), 10.0 Er–Au (2.96 to 3.09 Å), 8.3 Er–Sb (3.21 to 3.31 Å) and 1.7 Au–Au (3.10 Å) bonds per nm², for the two new faces together.", "The slab is bare and stoichiometric. A learned potential (PET-OMat) chose its cut and starting positions, from which r²SCAN relaxed it. A reconstruction may have been missed, and no other thickness was tried.", "The values leave out spin–orbit coupling.", "The remaining notes are on the crystal's structure and ground state.", "Er is calculated as trivalent, with its 4f electrons held in the core, so their moment and levels are left out. Its PAW file is pslibrary's, regenerated with an added f projector that was set by agreement with VASP.", "The ground state's values with spin–orbit coupling are our DFT code's without it, plus the changes that VASP finds in r²SCAN, since our DFT code can't add it with our PAW files that hold 4f electrons in the core."], "structure": {"cell": {"a": 7.963, "c": 12.822}, "sites": [["Er", "4c", 0, 0, 0], ["Er", "16l", 0.1553, 0.6553, 0.1419], ["Au", "8h", 0.3624, 0.8624, 0], ["Sb", "4a", 0, 0, 0.25]], "relaxed_in": "r²SCAN", "starting_structure": "a calculated one from the Materials Project", "slab": {"atoms": 64, "thickness_A": 13.5, "surface_cell": {"a": 8.53, "b": 14.13, "gamma": 94.5}}}, "values": {"surface_energy_J_per_m2": 1.27, "work_function_eV": 2.93, "tensile_surface_stress_averaged_over_directions_N_per_m": 0.4, "outer_atoms_move_out_from_slab_middle_A": {"Er": -0.21}}, "ground_state": {"method": "r²SCAN", "program": "our DFT code", "energy_above_hull_meV_per_atom": 10, "magnetic_order_without_4f_moments": "none"}, "notes_on_the_results": {"notes": ["Another cut of this face gives 1.3 J/m², as the mean of its two sides."]}, "run_times": {"this_property": ["The learned potential PET-OMat, first guess at the structure, which DFT may not use (16 atoms): 12 s on 4 vCPUs (AMD EPYC).", "The learned potential PET-OMat, screening and relaxations of candidate slabs, 3 runs (at most 112 atoms): from 61 s (1 face) to 4.9 min (13 faces) on 16 vCPUs (AMD EPYC), summing to 6.9 min.", "Our DFT code, r²SCAN relaxation in a fixed cell, 6 runs (cell with vacuum): from 27 s (32 atoms, 25 k-points, 5 steps) to 5.2 min (64 atoms, 15 k-points, 5 steps) on 16 vCPUs, summing to 14 min.", "Our DFT code, r²SCAN single point, 11 runs: from 29 s (32 atoms, 49 k-points, cell with vacuum) to 5.8 min (64 atoms, 28 k-points, cell with vacuum) on 16 vCPUs, summing to 21 min.", "Together these used 11 vCPU-hours.", "These runs were for 6 cuts of its faces together."]}}